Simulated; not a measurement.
{"formula": "NaYZrS4", "space_group": "P2/m", "property": "band gap", "method": {"name": "HSE06, without phonons or spin–orbit coupling, but for the values that name the coupling", "program": "dft", "known_error": "In our tests on 150 semiconductors to which it gave 1 to 4 eV, HSE06 missed the measured gap by 0.3 eV on average, and was up to about 1 eV too narrow in ionic ones."}, "values": {"band_gap_eV": 2.0, "gap_type": "direct", "valence_top_at": "Γ", "conduction_bottom_at": "Γ", "least_direct_gap_eV": 2.0, "band_gap_with_spin_orbit_eV": 1.98}, "structure": {"cell": {"a": 6.598, "b": 3.855, "c": 6.989, "beta": 107.8}, "sites": [["Na", "1a", 0, 0, 0], ["Y", "1f", 0, 0.5, 0.5], ["Zr", "1g", 0.5, 0, 0.5], ["S", "2m", 0.255, 0, 0.7186], ["S", "2n", 0.2774, 0.5, 0.2794]], "relaxed_in": "r²SCAN", "starting_structure": "a calculated one from the Materials Project"}, "ground_state": {"method": "r²SCAN", "program": "dft", "energy_above_hull_meV_per_atom": 45, "band_gap_eV": 1.46, "magnetic_order": "none"}, "notes_on_the_results": {"notes": ["The gap with spin–orbit coupling is HSE06's, less the 0.02 eV that the coupling takes from the gap in r²SCAN on this structure."]}, "run_times": {"this_property": ["HSE06 single point with band energies (7 atoms, 96 k-points, bands at 6 k-points): 19 s on 16 vCPUs (Intel Xeon).", "r²SCAN+SOC single point with band energies (7 atoms, 54 k-points, with a search for the band edges over many further k-points): 3 s on 16 vCPUs (AMD EPYC).", "Together these used 5.9 vCPU-minutes.", "Of these, the runs added for a study of the band edges with spin–orbit coupling (methods run: r²SCAN+SOC) used 48 vCPU-seconds.", "A calculation may also rest on runs that weren't added for it."]}}